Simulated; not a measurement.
{"formula": "Na5LuMo4O16", "space_group": "I4_1/a", "property": "Bader charges", "method": {"name": "r²SCAN, with Bader's analysis of the density", "program": "our DFT code", "known_error": "In our tests on over 100 crystals, our DFT code's and VASP's mean charges of an element differed by 0.01 e in the median, and by about 0.3 e at most, in perchlorates, where our DFT code's match a calculation with all the electrons."}, "notes": ["Sites are numbered by element in the order of the structure's list, and are given only where an element's atoms differ by 0.05 e or more.", "A Bader charge is not an oxidation state: in a salt it's usually smaller, and in an alloy it also counts how the atoms share the space.", "Our own script averages the atoms' charges, and gives any maximum of the density on a bond between two like atoms of a non-metal or metalloid to those atoms.", "The remaining notes are on the crystal's structure and ground state.", "In a wide-gap oxide of Ti, V, Nb, Ta, Mo or W, the gap in r²SCAN is typically 0 to 15% below the measured edge of absorption, by our tests."], "structure": {"origin_choice": 2, "cell": {"a": 11.32, "c": 11.279}, "sites": [["Na", "4a", 0, 0.25, 0.125], ["Na", "16f", 0.1196, 0.0454, 0.8445], ["Lu", "4b", 0, 0.25, 0.625], ["Mo", "16f", 0.0924, 0.0676, 0.3646], ["O", "16f", 0.0311, 0.3976, 0.2756], ["O", "16f", 0.061, 0.3619, 0.7867], ["O", "16f", 0.0812, 0.4271, 0.5605], ["O", "16f", 0.1803, 0.4655, 0.9785]], "relaxed_in": "r²SCAN", "starting_structure": "a measured one from the Crystallography Open Database"}, "values": {"mean_charges_e": {"Na": 0.9, "Lu": 2.31, "Mo": 2.74, "O": -1.11}, "charges_of_unlike_sites_e": {"O1": -1.1, "O2": -1.12, "O3": -1.16, "O4": -1.05}, "mean_basin_volumes_Å3": {"Na": 8.8, "Lu": 11.5, "Mo": 10.2, "O": 16.4}}, "ground_state": {"method": "r²SCAN", "program": "our DFT code", "energy_above_hull_meV_per_atom": 0, "magnetic_order": "none"}, "run_times": {"this_property": ["Our DFT code, r²SCAN single point with Bader charges (52 atoms, 4×4×4 k-mesh): 27 s on 16 vCPUs (AMD EPYC)."]}}